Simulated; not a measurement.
{"material": "amorphous SiO₂/largely crystalline HfO₂ with an oxide layer of 50% Sr and 50% Zr", "family": "dipole layers between amorphous silica and largely crystalline hafnia", "design": {"dopant": "Zr", "codopant": "Sr", "share": 50}, "added_cations_1e14_per_cm2": {"Sr": 3.63, "Zr": 3.63}, "method": "Learned potentials made this structure. NEP89 quenched the two films, and PET-MAD relaxed them, and then, with every mass set to 25 u, melted the middle of the stack at 5000 K, held it at 3200 K for 4.5 ps, cooled it to 1400 K in 9 ps and then to 100 K, and relaxed it. r²SCAN at 500 eV (PAW, Γ point, dipole correction) then relaxed it for up to 12 steps, towards 0.12 eV/Å. Atoms tagged 0 stayed where the potentials put them, and those tagged 2 moved as one body. The undoped stacks' and crystalline oxides' values were calculated beforehand in the DFT code, with the same PAW files. A threshold shift is the vacuum step of a blank, which is the same stack with a layer of HfO₂, less this stack's.", "check_against_measurements": "This method missed its check: for six elements, differences between mean shifts were 0.32 V off, where 0.25 was allowed and predicting no change gives 0.44. That supports a large change's direction, and not its size. The other quantities are unchecked. Measured with Sr alone, in other stacks: the most negative of five caps of unknown dose (Kirsch et al., Applied Physics Letters, 2008), whose shifts were 0.25 to 0.6 V in size (Sivasubramani et al., VLSI Symposium 2007). No measured shift was compared for Zr.", "limits": "There is no silicon channel, gate metal or fixed charge, and the layer was put at the interface by hand. The potentials have no explicit long-range electrostatics. PET-MAD's energies favour large dipoles more than r²SCAN's do, so it probably exaggerates differences between layers. The slab's free faces can set its gap. The melt's height is fixed by an assumed volume for each oxide, which the added thickness mostly repeats.", "note": "This is one small glass. Its step scatters from glass to glass by 0.6 to 1.2 V, depending on the layer, so only the mean of many is a prediction. A state's shares are as the DFT code divides it among the atoms, and another division would give other shares.", "zero_of_the_shifts": "The blank only adds HfO₂ to HfO₂, which should shift nothing, yet its vacuum step lies 0.26 ± 0.05 V from that of the stack with no layer, for an unknown cause. So the zero of these shifts is unsure by about that much, and those from the blank were mostly more negative than the measured ones.", "threshold_shift_of_all_cells_V": {"mean": -0.602, "standard_error": 0.078, "cells": 128, "mean_from_the_stack_with_no_layer": -0.338}, "r2SCAN": {"vacuum_step_hafnia_less_silica_eV": -1.842, "slab_gap_eV": 3.228, "highest_filled_state_shares": {"O": 0.94, "Si": 0.04, "Hf": 0.0, "Sr": 0.01, "Zr": 0.0}, "lowest_empty_state_shares": {"O": 0.41, "Si": 0.0, "Hf": 0.58, "Sr": 0.0, "Zr": 0.01}, "threshold_shift_V": 1.069, "largest_force_left_eV_per_angstrom": 0.293, "dopants": {"Sr": {"effective_coordination_number": 5.33, "oxygen_bond_angstrom": 2.553, "share_of_its_oxygens_on_Si": 0.5, "share_of_its_oxygens_on_Hf": 0.55}, "Zr": {"effective_coordination_number": 5.1, "oxygen_bond_angstrom": 2.068, "share_of_its_oxygens_on_Si": 0.3, "share_of_its_oxygens_on_Hf": 0.65}}, "Si_O_Si_bridges": 42, "oxygens_on_one_Si": 12, "O_O_bonds": 0}, "structure_from_the_learned_potentials": {"cell_angstrom": [10.5, 10.5, 29.0], "elements": "O O O O O O Si O O O O Si O Si O O O O O O Si Si O O O Si O O Si Si O O Si O O O Si Si O O O Si O Si O Si O O O O O Si Si Si O O Si Si O Si O Si O Si O O O Si O O O Si O O O Hf O O O Hf Hf Hf O O O Hf Hf O O O O O O O O O O O Hf O O Hf O Hf O Hf O O Hf Hf O O Hf O O Hf Hf Hf O O O O O Hf Hf Hf O O O O O O Hf O O O Hf Hf O O Hf Hf O O Sr O O O Zr Sr O O O O Zr O O Sr O Zr Sr O Zr O", "tags": "10001101011011010100010001101011110100110100101110011000110110110010001012112222121121221212222111111221211221212112211222212111121221121112221211111111111111111111", "positions_angstrom": [[9.741, 8.282, 14.845], [0.661, 9.747, 8.114], [6.392, 0.08, 5.849], [7.056, 6.276, 7.739], [6.012, 3.596, 14.703], [6.591, 4.347, 9.592], [3.548, 4.322, 8.361], [6.981, 1.435, 16.045], [1.014, 5.761, 5.491], [1.987, 8.947, 10.234], [9.517, 1.665, 12.022], [2.032, 4.522, 5.79], [7.394, 8.374, 10.604], [6.298, 9.404, 9.862], [0.21, 8.219, 5.996], [8.91, 2.145, 9.437], [8.786, 9.761, 6.839], [3.53, 5.393, 9.576], [6.623, 9.384, 8.263], [3.448, 2.837, 9.008], [7.683, 5.137, 8.67], [8.952, 8.742, 10.823], [4.848, 4.446, 7.391], [6.923, 8.059, 5.913], [3.56, 4.6, 5.138], [10.178, 6.393, 9.488], [7.23, 3.914, 12.178], [0.083, 6.417, 7.902], [1.554, 10.213, 9.349], [8.781, 2.547, 7.863], [9.117, 10.238, 10.273], [2.63, 5.026, 12.029], [3.49, 8.865, 10.9], [3.514, 10.208, 11.852], [0.452, 0.403, 5.736], [0.482, 3.959, 12.787], [10.4, 6.648, 6.292], [6.131, 1.59, 6.416], [0.646, 5.655, 10.575], [9.538, 0.437, 14.798], [1.228, 3.154, 5.341], [0.117, 8.168, 13.453], [7.602, 1.926, 6.976], [0.953, 1.858, 6.302], [9.967, 7.92, 9.889], [5.069, 4.354, 5.785], [8.745, 5.704, 9.724], [4.798, 8.734, 9.976], [5.234, 5.513, 11.534], [2.431, 1.623, 6.911], [10.278, 2.245, 7.356], [7.261, 4.233, 13.765], [9.702, 1.2, 10.505], [3.51, 1.493, 8.104], [5.62, 2.829, 5.464], [5.017, 1.381, 7.57], [8.752, 9.563, 15.214], [6.001, 4.132, 11.101], [8.871, 6.285, 5.806], [3.723, 5.881, 11.141], [0.849, 0.996, 10.135], [7.275, 6.494, 6.147], [5.055, 2.885, 11.338], [0.992, 5.348, 12.161], [2.263, 4.556, 7.402], [8.531, 4.134, 7.731], [6.325, 0.31, 10.549], [10.399, 9.663, 6.668], [6.222, 5.468, 5.392], [3.064, 0.186, 8.913], [3.386, 7.389, 11.569], [7.186, 9.444, 6.728], [7.612, 3.851, 20.232], [4.075, 10.151, 23.85], [7.055, 5.742, 14.208], [9.467, 7.896, 19.698], [9.311, 2.504, 21.848], [7.571, 7.711, 23.804], [7.577, 10.153, 23.852], [5.822, 3.752, 23.432], [5.958, 2.684, 19.723], [7.574, 1.093, 22.327], [1.695, 1.475, 13.691], [6.712, 3.491, 17.928], [4.073, 2.458, 23.799], [7.454, 10.493, 18.242], [4.077, 6.338, 22.326], [9.324, 10.474, 22.038], [3.89, 8.94, 19.594], [4.072, 4.901, 23.858], [7.508, 6.605, 20.218], [2.317, 2.498, 21.847], [0.577, 4.898, 23.862], [9.319, 7.752, 21.847], [5.826, 10.475, 22.035], [9.207, 6.67, 18.231], [2.459, 6.698, 17.998], [2.056, 4.076, 18.522], [2.425, 2.509, 19.677], [8.628, 9.553, 16.862], [9.466, 3.921, 18.39], [5.827, 9.003, 23.424], [5.82, 2.501, 21.844], [3.78, 5.183, 18.375], [7.572, 4.902, 23.862], [9.191, 2.51, 19.762], [7.558, 1.228, 20.14], [0.567, 2.456, 23.803], [9.321, 3.752, 23.437], [5.804, 7.726, 19.581], [5.826, 5.222, 22.042], [4.102, 1.264, 20.205], [7.574, 6.341, 22.332], [4.096, 6.496, 20.126], [10.4, 2.794, 15.922], [2.328, 9.0, 23.425], [0.578, 6.335, 22.33], [6.073, 5.358, 15.998], [4.209, 0.097, 16.38], [2.333, 7.747, 21.84], [7.567, 2.459, 23.805], [4.081, 7.708, 23.798], [9.326, 5.226, 22.05], [4.123, 0.042, 18.451], [4.074, 1.089, 22.325], [2.175, 7.746, 19.667], [0.569, 6.607, 20.27], [4.414, 4.2, 16.676], [2.474, 1.154, 18.183], [0.583, 7.706, 23.797], [5.25, 7.097, 15.916], [2.326, 5.22, 22.04], [9.325, 9.004, 23.43], [5.73, 1.217, 18.267], [0.549, 1.744, 20.132], [0.575, 10.147, 23.855], [7.811, 5.201, 18.675], [3.004, 10.348, 13.753], [4.258, 3.75, 19.718], [2.322, 10.472, 22.036], [0.573, 1.088, 22.329], [2.323, 3.751, 23.432], [7.242, 9.424, 14.63], [5.827, 7.75, 21.84], [6.545, 1.229, 12.58], [8.948, 1.422, 18.012], [1.406, 9.11, 13.654], [5.813, 9.115, 17.897], [10.354, 2.24, 13.855], [2.767, 2.462, 11.612], [8.481, 3.304, 14.324], [0.616, 8.958, 19.111], [4.494, 1.367, 14.154], [8.023, 5.003, 16.536], [8.441, 2.935, 16.49], [9.527, 8.637, 12.331], [5.89, 6.105, 18.24], [0.447, 5.335, 17.11], [0.584, 6.618, 13.109], [5.521, 8.983, 15.629], [0.425, 0.408, 17.095], [7.728, 9.055, 19.588], [5.127, 2.08, 15.893], [4.263, 8.931, 14.207]]}, "structure_after_r2SCAN": {"cell_angstrom": [10.5, 10.5, 29.0], "elements": "O O O O O O Si O O O O Si O Si O O O O O O Si Si O O O Si O O Si Si O O Si O O O Si Si O O O Si O Si O Si O O O O O Si Si Si O O Si Si O Si O Si O Si O O O Si O O O Si O O O Hf O O O Hf Hf Hf O O O Hf Hf O O O O O O O O O O O Hf O O Hf O Hf O Hf O O Hf Hf O O Hf O O Hf Hf Hf O O O O O Hf Hf Hf O O O O O O Hf O O O Hf Hf O O Hf Hf O O Sr O O O Zr Sr O O O O Zr O O Sr O Zr Sr O Zr O", "tags": "10001101011011010100010001101011110100110100101110011000110110110010001012112222121121221212222111111221211221212112211222212111121221121112221211111111111111111111", "positions_angstrom": [[9.94, 8.028, 14.799], [0.661, 9.747, 8.114], [6.392, 0.08, 5.849], [7.056, 6.276, 7.739], [6.165, 3.57, 14.433], [6.556, 4.32, 9.498], [3.548, 4.322, 8.361], [7.081, 1.351, 15.604], [1.014, 5.761, 5.491], [2.031, 8.86, 10.158], [9.439, 1.5, 11.974], [2.032, 4.522, 5.79], [7.465, 8.315, 10.612], [6.36, 9.36, 9.878], [0.21, 8.219, 5.996], [8.905, 2.09, 9.422], [8.786, 9.761, 6.839], [3.574, 5.418, 9.544], [6.623, 9.384, 8.263], [3.448, 2.837, 9.008], [7.683, 5.137, 8.67], [9.03, 8.666, 10.834], [4.848, 4.446, 7.391], [6.923, 8.059, 5.913], [3.56, 4.6, 5.138], [10.208, 6.298, 9.479], [7.38, 3.906, 11.956], [0.083, 6.417, 7.902], [1.573, 10.168, 9.347], [8.781, 2.547, 7.863], [9.187, 10.122, 10.185], [2.716, 4.94, 11.969], [3.508, 8.846, 10.902], [3.377, 10.22, 11.79], [0.452, 0.403, 5.736], [0.625, 3.741, 12.632], [10.4, 6.648, 6.292], [6.131, 1.59, 6.416], [0.694, 5.451, 10.463], [9.685, 0.203, 14.675], [1.228, 3.154, 5.341], [0.278, 7.991, 13.378], [7.602, 1.926, 6.976], [0.953, 1.858, 6.302], [10.071, 7.799, 9.981], [5.069, 4.354, 5.785], [8.742, 5.676, 9.737], [4.854, 8.722, 10.025], [5.288, 5.462, 11.505], [2.431, 1.623, 6.911], [10.278, 2.245, 7.356], [7.45, 4.233, 13.524], [9.696, 1.105, 10.444], [3.51, 1.493, 8.104], [5.62, 2.829, 5.464], [5.017, 1.381, 7.57], [8.956, 9.314, 15.132], [6.045, 4.089, 11.019], [8.871, 6.285, 5.806], [3.782, 5.859, 11.116], [0.855, 0.948, 10.143], [7.275, 6.494, 6.147], [5.157, 2.817, 11.322], [1.078, 5.168, 12.036], [2.263, 4.556, 7.402], [8.531, 4.134, 7.731], [6.437, 0.267, 10.56], [10.399, 9.663, 6.668], [6.222, 5.468, 5.392], [3.064, 0.186, 8.913], [3.417, 7.353, 11.562], [7.186, 9.444, 6.728], [7.614, 3.661, 19.833], [4.117, 9.975, 23.44], [7.204, 5.74, 13.971], [9.529, 7.791, 19.292], [9.354, 2.328, 21.439], [7.614, 7.535, 23.395], [7.62, 9.978, 23.443], [5.865, 3.576, 23.023], [5.969, 2.49, 19.306], [7.616, 0.918, 21.918], [1.762, 1.244, 13.611], [6.71, 3.342, 17.525], [4.115, 2.282, 23.39], [7.497, 10.319, 17.904], [4.12, 6.162, 21.917], [9.367, 10.298, 21.629], [3.94, 8.784, 19.195], [4.114, 4.725, 23.448], [7.539, 6.445, 19.833], [2.36, 2.322, 21.438], [0.62, 4.722, 23.452], [9.362, 7.576, 21.437], [5.869, 10.299, 21.626], [9.256, 6.533, 17.88], [2.478, 6.567, 17.602], [2.085, 3.967, 18.169], [2.497, 2.373, 19.269], [8.879, 9.352, 16.794], [9.524, 3.803, 18.062], [5.869, 8.827, 23.015], [5.862, 2.326, 21.435], [3.786, 5.062, 18.004], [7.615, 4.727, 23.452], [9.232, 2.361, 19.365], [7.55, 1.046, 19.722], [0.61, 2.28, 23.393], [9.364, 3.577, 23.027], [5.867, 7.59, 19.195], [5.868, 5.046, 21.633], [4.163, 1.074, 19.787], [7.617, 6.165, 21.923], [4.145, 6.33, 19.719], [10.481, 2.653, 15.696], [2.37, 8.824, 23.015], [0.62, 6.159, 21.92], [6.116, 5.302, 15.671], [3.921, -0.508, 15.95], [2.376, 7.571, 21.431], [7.609, 2.284, 23.395], [4.124, 7.533, 23.388], [9.368, 5.05, 21.64], [4.126, -0.169, 17.976], [4.116, 0.913, 21.915], [2.217, 7.596, 19.278], [0.606, 6.468, 19.866], [4.46, 4.114, 16.318], [2.629, 1.14, 17.704], [0.625, 7.53, 23.387], [5.037, 6.89, 15.442], [2.368, 5.044, 21.63], [9.368, 8.829, 23.02], [5.685, 1.075, 17.723], [0.605, 1.574, 19.678], [0.618, 9.971, 23.446], [7.862, 5.06, 18.321], [3.128, 10.196, 13.807], [4.306, 3.591, 19.307], [2.365, 10.296, 21.626], [0.616, 0.912, 21.92], [2.366, 3.576, 23.023], [7.441, 9.115, 14.637], [5.869, 7.575, 21.431], [6.638, 1.166, 12.579], [8.938, 1.306, 17.648], [1.626, 8.834, 13.666], [5.898, 8.975, 17.517], [10.46, 2.037, 13.678], [2.908, 2.288, 11.602], [8.634, 3.268, 14.079], [0.707, 8.853, 18.774], [4.468, 1.392, 14.112], [8.091, 4.891, 16.236], [8.502, 2.824, 16.165], [9.671, 8.614, 12.34], [5.966, 6.022, 17.805], [0.461, 5.235, 16.67], [0.623, 6.423, 12.987], [5.558, 8.729, 15.231], [0.531, 0.317, 16.857], [7.737, 8.904, 19.28], [5.27, 2.148, 15.697], [4.763, 9.074, 13.551]]}, "run_times": ["melt and quench of 2 cells with the learned potential PET-MAD, 64 runs (164 atoms): 3,184 to 4,962 s each on 4 vCPUs (AMD EPYC, Intel Xeon).", "r²SCAN relaxation, 128 runs (164 atoms): 120 to 1,260 s each on 16 vCPUs (AMD EPYC, Intel Xeon).", "HSE06 single point, 4 runs (164 atoms): 461 to 1,024 s each on 16 vCPUs (AMD EPYC, Intel Xeon)."]}